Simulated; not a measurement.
{"material": "MoTeSe on WSSe", "family": "stacked monolayers of transition-metal dichalcogenides", "design": {"first": "WSSe", "second": "MoTeSe"}, "what": "The band offsets of one monolayer on another. The barrier for an electron is the second sheet's conduction edge less the first's, and for a hole the first's valence edge less the second's. Where a sheet's two faces are of different elements, the one named last faces the other sheet. A polar sheet's free structure may be given either way up. No sheet's stability was tested. Structures are Cartesian, in Å.", "method": "Each free sheet is relaxed in r²SCAN+rVV10 within its structure type, after a rough relaxation in PBEsol. Its band edges against the vacuum are HSE06's, with r²SCAN's shift by spin–orbit coupling. A slightly strained common cell, relaxed in r²SCAN+rVV10, adds the dipole that joining makes. It stands for a twisted or incommensurate stack, on which the spacing and binding depend. The sheets' mixing of states and screening of each other are left out, as are excitons, and an alloy is one ordered cell. All is in VASP, without spin polarisation.", "check_against_measurements": {"summary": "Five measured barriers for electrons, all between dichalcogenides of Mo, W or Pt, were missed by 0.07 eV on average, and the difference between two that share a sheet by 0.13 eV, against 0.29 for predicting no change. Three are differences of excitons' energies that neglect their binding, so are probably too small (Baranowski 2017, Catanzaro 2023, Zhao 2024), one is converted from a valence offset (Li 2021, with Goryca 2019's gaps), and the only one from tunnelling spectra was missed by 0.26 eV (Zhang 2025). No polar sheet, no sheet of Zr, Hf or Pd, and no gap or binding energy was checked.", "properties": {"barrier for electrons": {"bar": "missed, with only five measured junctions and four independent changes, where it asks for six of each (their error in a change was 0.13 eV, against 0.29 for predicting none)", "least_change_taken_as_resolved": "0.3 eV"}}, "failed": {"barrier for holes": "an error in a change of 1.12 eV, against a bar of 0.35 and 1.07 for predicting no change, mostly through three doubtful measurements among nine"}}, "first": {"name": "WSSe", "formula": "WSeS", "structure_type": "trigonal prisms, like MoS₂", "edges_against_the_facing_vacuum_eV": {"r2SCAN": {"valence": -5.272, "conduction": -3.432}, "HSE06": {"valence": -5.459, "conduction": -3.272}, "HSE06_with_spin_orbit_shift": {"valence": -5.229, "conduction": -3.325}}, "edges_in_this_cell's_zone": ["K", "K"], "gap_eV": 1.904, "least_direct_gap_eV": 1.904, "vacuum_rise_from_far_to_facing_side_eV": -0.709, "before_relaxing": {"symbols": ["S", "W", "Se"], "cell": [[3.1702, 0.0, 0.0], [-1.5851, 2.745474, 0.0], [0.0, 0.0, 17.387262]], "positions": [[0.0, 1.830316, 7.0], [0.0, 0.0, 8.583144], [0.0, 1.830316, 10.387262]]}, "relaxed": {"symbols": ["S", "W", "Se"], "cell": [[3.237731, 0.0, 0.0], [-1.618866, 2.803957, 0.0], [0.0, 0.0, 17.230382]], "positions": [[-0.0, 1.869305, 7.0], [-0.0, 0.0, 8.529773], [-0.0, 1.869305, 10.230382]]}}, "second": {"name": "MoTeSe", "formula": "MoTeSe", "structure_type": "trigonal prisms, like MoS₂", "edges_against_the_facing_vacuum_eV": {"r2SCAN": {"valence": -5.721, "conduction": -4.343}, "HSE06": {"valence": -5.924, "conduction": -4.208}, "HSE06_with_spin_orbit_shift": {"valence": -5.808, "conduction": -4.215}}, "edges_in_this_cell's_zone": ["K", "K"], "gap_eV": 1.592, "least_direct_gap_eV": 1.592, "vacuum_rise_from_far_to_facing_side_eV": 0.82, "before_relaxing": {"symbols": ["Se", "Mo", "Te"], "cell": [[3.3536, 0.0, 0.0], [-1.6768, 2.904303, 0.0], [0.0, 0.0, 17.613473]], "positions": [[-0.0, 1.936202, 7.0], [0.0, 0.0, 8.674731], [-0.0, 1.936202, 10.613473]]}, "relaxed": {"symbols": ["Se", "Mo", "Te"], "cell": [[3.423682, 0.0, 0.0], [-1.711841, 2.964995, 0.0], [0.0, 0.0, 17.458476]], "positions": [[-0.0, 1.976664, 7.0], [-0.0, 0.0, 8.606471], [-0.0, 1.976664, 10.458476]]}}, "alignment": "type II, with electrons in MoTeSe and holes in WSSe, 1.08 eV apart", "barriers_from_first_into_second_eV": {"electron": -0.827, "hole": 0.516}, "stack": {"principal_strains": [[0.008, 0.008], [-0.0078, -0.0078]], "spacing_A": 3.534, "rigid_binding_meV_per_A2": 17.61, "rise_of_second_sheet_by_the_dipole_eV": 0.063, "before_relaxing": {"symbols": ["S", "W", "Se", "S", "W", "Se", "S", "W", "Se", "S", "W", "Se", "S", "W", "Se", "S", "W", "Se", "S", "W", "Se", "S", "W", "Se", "S", "W", "Se", "S", "W", "Se", "S", "W", "Se", "S", "W", "Se", "S", "W", "Se", "Se", "Mo", "Te", "Se", "Mo", "Te", "Se", "Mo", "Te", "Se", "Mo", "Te", "Se", "Mo", "Te", "Se", "Mo", "Te", "Se", "Mo", "Te", "Se", "Mo", "Te", "Se", "Mo", "Te", "Se", "Mo", "Te", "Se", "Mo", "Te", "Se", "Mo", "Te"], "cell": [[11.767262, 0.0, 0.0], [-5.883631, 10.190746, 0.0], [0.0, 0.0, 23.964858]], "positions": [[-1.357761, 8.100336, 7.0], [-2.715522, 9.406843, 8.529773], [-1.357761, 8.100336, 10.230382], [1.810348, 7.316433, 7.0], [0.452587, 8.622939, 8.529773], [1.810348, 7.316433, 10.230382], [4.978457, 6.532529, 7.0], [3.620696, 7.839036, 8.529773], [4.978457, 6.532529, 10.230382], [8.146566, 5.748626, 7.0], [6.788805, 7.055132, 8.529773], [8.146566, 5.748626, 10.230382], [-0.452587, 4.964722, 7.0], [-1.810348, 6.271228, 8.529773], [-0.452587, 4.964722, 10.230382], [2.715522, 4.180819, 7.0], [1.357761, 5.487325, 8.529773], [2.715522, 4.180819, 10.230382], [5.883631, 3.396915, 7.0], [4.52587, 4.703421, 8.529773], [5.883631, 3.396915, 10.230382], [9.05174, 2.613011, 7.0], [7.693979, 3.919518, 8.529773], [9.05174, 2.613011, 10.230382], [0.452587, 1.829108, 7.0], [-0.905174, 3.135614, 8.529773], [0.452587, 1.829108, 10.230382], [3.620696, 1.045204, 7.0], [2.262935, 2.351711, 8.529773], [3.620696, 1.045204, 10.230382], [6.788805, 0.261301, 7.0], [5.431044, 1.567807, 8.529773], [6.788805, 0.261301, 10.230382], [4.073283, 9.668143, 7.0], [8.599153, 0.783904, 8.529773], [4.073283, 9.668143, 10.230382], [-4.52587, 8.88424, 7.0], [0.0, 0.0, 8.529773], [-4.52587, 8.88424, 10.230382], [8.154841, 0.169999, 13.506382], [9.135446, 1.868458, 15.112853], [8.154841, 0.169999, 16.964858], [5.213025, 5.265373, 13.506382], [6.193631, 6.963831, 15.112853], [5.213025, 5.265373, 16.964858], [5.213025, 1.868457, 13.506382], [6.193631, 3.566915, 15.112853], [5.213025, 1.868457, 16.964858], [-0.670606, 8.662288, 13.506382], [6.193631, 0.17, 15.112853], [-0.670606, 8.662288, 16.964858], [2.27121, 6.96383, 13.506382], [3.251815, 8.662289, 15.112853], [2.27121, 6.96383, 16.964858], [2.27121, 3.566915, 13.506382], [3.251815, 5.265373, 15.112853], [2.27121, 3.566915, 16.964858], [2.27121, 0.169999, 13.506382], [3.251815, 1.868458, 15.112853], [2.27121, 0.169999, 16.964858], [-0.670606, 5.265373, 13.506382], [0.31, 6.963831, 15.112853], [-0.670606, 5.265373, 16.964858], [-0.670606, 1.868457, 13.506382], [0.31, 3.566915, 15.112853], [-0.670606, 1.868457, 16.964858], [5.213025, 8.662288, 13.506382], [0.31, 0.17, 15.112853], [5.213025, 8.662288, 16.964858], [-3.612421, 6.96383, 13.506382], [-2.631816, 8.662289, 15.112853], [-3.612421, 6.96383, 16.964858], [8.154841, 3.566915, 13.506382], [-2.631816, 5.265373, 15.112853], [8.154841, 3.566915, 16.964858]]}, "relaxed": {"symbols": ["S", "W", "Se", "S", "W", "Se", "S", "W", "Se", "S", "W", "Se", "S", "W", "Se", "S", "W", "Se", "S", "W", "Se", "S", "W", "Se", "S", "W", "Se", "S", "W", "Se", "S", "W", "Se", "S", "W", "Se", "S", "W", "Se", "Se", "Mo", "Te", "Se", "Mo", "Te", "Se", "Mo", "Te", "Se", "Mo", "Te", "Se", "Mo", "Te", "Se", "Mo", "Te", "Se", "Mo", "Te", "Se", "Mo", "Te", "Se", "Mo", "Te", "Se", "Mo", "Te", "Se", "Mo", "Te", "Se", "Mo", "Te"], "cell": [[11.767262, 0.0, 0.0], [-5.883631, 10.190746, 0.0], [0.0, 0.0, 24.224931]], "positions": [[-1.35795, 8.100237, 7.000589], [-2.715771, 9.406638, 8.523033], [-1.359865, 8.097767, 10.212095], [1.810158, 7.316587, 7.00029], [0.451194, 8.622921, 8.521475], [1.806781, 7.318398, 10.209443], [4.977482, 6.53302, 7.001099], [3.619983, 7.839661, 8.522281], [4.977439, 6.534416, 10.215013], [8.147445, 5.749399, 7.000731], [6.788687, 7.054763, 8.523271], [8.147086, 5.745513, 10.214827], [-0.452423, 4.96471, 7.0], [-1.810611, 6.270929, 8.521159], [-0.451091, 4.96316, 10.20789], [2.714548, 4.181396, 7.000287], [1.35747, 5.487916, 8.519954], [2.717598, 4.183986, 10.211013], [5.883676, 3.397019, 7.002747], [4.52684, 4.704474, 8.522671], [5.884616, 3.397408, 10.218486], [9.052527, 2.613758, 7.001316], [7.694504, 3.918727, 8.523225], [9.052997, 2.611234, 10.21574], [0.452789, 1.830555, 7.001793], [-0.904573, 3.135001, 8.521482], [0.455614, 1.829702, 10.213738], [3.620932, 1.04415, 7.001287], [2.264215, 2.352007, 8.522154], [3.621867, 1.046003, 10.216557], [6.788839, 0.260151, 7.000911], [5.430701, 1.568131, 8.523494], [6.786336, 0.261333, 10.216365], [4.07192, 9.667408, 7.002051], [8.598478, 0.783965, 8.522932], [4.071568, 9.669253, 10.21592], [-4.52459, 8.883378, 7.002105], [0.000112, -0.000219, 8.523034], [-4.525803, 8.883536, 10.216553], [8.155686, 0.170822, 13.74531], [9.134987, 1.869231, 15.362677], [8.154926, 0.16991, 17.224514], [5.213087, 5.261775, 13.745946], [6.193333, 6.963701, 15.361647], [5.212932, 5.265447, 17.224506], [5.213848, 1.867788, 13.744366], [6.19324, 3.566506, 15.362901], [5.213156, 1.868366, 17.224694], [-0.666933, 8.665307, 13.749442], [6.194722, 0.170619, 15.363001], [-0.670496, 8.662022, 17.224698], [2.273875, 6.961527, 13.752727], [3.252789, 8.662765, 15.362307], [2.271278, 6.963784, 17.224931], [2.269713, 3.563632, 13.750751], [3.25216, 5.26418, 15.36323], [2.27129, 3.566953, 17.224756], [2.270821, 0.170413, 13.745075], [3.252186, 1.867351, 15.362581], [2.271255, 0.169891, 17.224347], [-0.672766, 5.267378, 13.753948], [0.310584, 6.964439, 15.363703], [-0.670467, 5.26533, 17.224851], [-0.674487, 1.868872, 13.747756], [0.309358, 3.566516, 15.363214], [-0.670256, 1.868488, 17.22467], [5.213924, 8.661073, 13.745496], [0.309967, 0.169903, 15.361298], [5.213125, 8.662269, 17.224367], [-3.612195, 6.965967, 13.747225], [-2.631527, 8.662717, 15.361939], [-3.612237, 6.963732, 17.22462], [8.152466, 3.568404, 13.745612], [-2.633072, 5.266056, 15.363059], [8.155072, 3.566908, 17.224618]]}}, "run_times": ["r²SCAN+rVV10 relaxation of a free sheet in VASP, on 10×10 k-points (3 atoms): 328 s on 16 vCPUs (Intel Xeon).", "r²SCAN and HSE06 bands of a free sheet in VASP, on 18×18 k-points, 2 runs (3 atoms): 312 to 591 s each on 16 vCPUs (AMD EPYC, Intel Xeon).", "r²SCAN bands of a free sheet with spin–orbit coupling in VASP, on 36×36 k-points, 2 runs (3 atoms): 416 to 524 s each on 16 vCPUs (AMD EPYC, Intel Xeon).", "r²SCAN+rVV10 relaxation of a free sheet in VASP, on 9×9 k-points (3 atoms): 276 s on 16 vCPUs (Intel Xeon).", "r²SCAN+rVV10 search for the stack's spacing in VASP, on 2×2 k-points (75 atoms): 1,575 s on 60 vCPUs (AMD EPYC).", "r²SCAN+rVV10 relaxation of the stack in VASP, on 2×2 k-points (75 atoms): 4,828 s on 60 vCPUs (Intel Xeon).", "r²SCAN+rVV10 energy and dipole of the stack in VASP, on 2×2 k-points (75 atoms): 926 s on 60 vCPUs (AMD EPYC).", "r²SCAN+rVV10 energy and dipole of the stack's lower sheet in VASP, on 2×2 k-points (39 atoms): 381 s on 60 vCPUs (AMD EPYC).", "r²SCAN+rVV10 energy and dipole of the stack's upper sheet in VASP, on 2×2 k-points (36 atoms): 1,487 s on 60 vCPUs (Intel Xeon)."]}